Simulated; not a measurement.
{"formula": "Ca3Pt5Ga6", "space_group": "Pmmn", "property": "Bader charges", "method": {"name": "r²SCAN, with Bader's analysis of the density", "program": "our DFT code", "known_error": "In our tests on over 100 crystals, our DFT code's and VASP's mean charges of an element differed by 0.01 e in the median, and by about 0.3 e at most, in perchlorates, where our DFT code's match a calculation with all the electrons."}, "notes": ["Sites are numbered by element in the order of the structure's list, and are given only where an element's atoms differ by 0.05 e or more.", "A Bader charge is not an oxidation state: in a salt it's usually smaller, and in an alloy it also counts how the atoms share the space.", "Our own script averages the atoms' charges, and gives any maximum of the density on a bond between two like atoms of a non-metal or metalloid to those atoms.", "Electrons between the atoms, as in an electride, count as an atom's unless the density has a maximum there.", "The values leave out spin–orbit coupling."], "structure": {"origin_choice": 2, "cell": {"a": 4.237, "b": 12.819, "c": 9.356}, "sites": [["Ca", "2a", 0.25, 0.25, 0.2412], ["Ca", "4e", 0.25, 0.5543, 0.249], ["Pt", "2a", 0.25, 0.25, 0.7002], ["Pt", "4e", 0.25, 0.134, 0.9646], ["Pt", "4e", 0.25, 0.591, 0.6298], ["Ga", "2b", 0.25, 0.75, 0.08], ["Ga", "2b", 0.25, 0.75, 0.4637], ["Ga", "4e", 0.25, 0.0967, 0.5194], ["Ga", "4e", 0.25, 0.5675, 0.9077]], "relaxed_in": "r²SCAN", "starting_structure": "a calculated one from the Alexandria database"}, "values": {"mean_charges_e": {"Ca": 1.41, "Pt": -1.35, "Ga": 0.42}, "charges_of_unlike_sites_e": {"Ca1": 1.45, "Ca2": 1.39, "Pt1": -1.16, "Pt2": -1.26, "Pt3": -1.54, "Ga1": 0.4, "Ga2": 0.49, "Ga3": 0.45, "Ga4": 0.37}, "mean_basin_volumes_Å3": {"Ca": 12.8, "Pt": 25.2, "Ga": 15.0}}, "ground_state": {"method": "r²SCAN", "program": "our DFT code", "energy_above_hull_meV_per_atom": 20, "magnetic_order": "none"}, "run_times": {"this_property": ["Our DFT code, r²SCAN single point with Bader charges (28 atoms, 192 k-points): 58 s on 16 vCPUs (Intel Xeon)."]}}